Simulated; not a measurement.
{"formula": "Zr2AuZn3", "space_group": "Fmmm", "property": "electric field gradients and quadrupole couplings", "method": {"name": "r²SCAN", "program": "dft", "known_error": "These runs use the DFT code's usual PAW data, as the ground state did."}, "notes": ["The gradients are for atoms at rest. Vzz is the tensor's principal value of largest size. A coupling is the size of eQVzz/h, for the isotope's tabulated quadrupole moment Q (Stone, IAEA, INDC(NDS)-0833, 2021). A site's number counts its element's sites in the structure's order.", "Spin–orbit coupling is left out, which can move the gradients at and beside Au. In our tests it moved some heavy elements' by next to nothing, and Bi's in Bi₂Se₃ by over half."], "caution": "Some of these results are doubtful; see the notes after them.", "values": {"sites": {"Zr1": {"Vzz_1e21_V_per_m2": -6.87, "asymmetry": 0.48, "isotope": "91Zr", "quadrupole_coupling_size_MHz": 29.2, "highest_NQR_line_MHz": 8.43}, "Zr2": {"Vzz_1e21_V_per_m2": -9.39, "asymmetry": 0.25, "isotope": "91Zr", "quadrupole_coupling_size_MHz": 39.9, "highest_NQR_line_MHz": 11.8}, "Au": {"Vzz_1e21_V_per_m2": 28.7, "asymmetry": 0.07, "Vzz_axis": "along a", "isotope": "197Au", "quadrupole_coupling_size_MHz": 379, "highest_NQR_line_MHz": 190}, "Zn1": {"Vzz_1e21_V_per_m2": 7.85, "asymmetry": 0.17, "isotope": "67Zn", "quadrupole_coupling_size_MHz": 23.1, "highest_NQR_line_MHz": 6.9}, "Zn2": {"Vzz_1e21_V_per_m2": 6.26, "asymmetry": 0.22, "isotope": "67Zn", "quadrupole_coupling_size_MHz": 18.5, "highest_NQR_line_MHz": 5.48}}}, "structure": {"cell": {"a": 6.181, "b": 8.828, "c": 15.319}, "sites": [["Zr", "8f", 0.25, 0.25, 0.25], ["Zr", "8g", 0.2441, 0, 0], ["Au", "8i", 0, 0, 0.1672], ["Zn", "8i", 0, 0, 0.3372], ["Zn", "16m", 0, 0.2451, 0.4186]], "relaxed_in": "r²SCAN", "starting_structure": "a calculated one from the Alexandria database"}, "ground_state": {"method": "r²SCAN", "program": "dft", "energy_above_hull_meV_per_atom": 37, "magnetic_order": "antiferromagnetic", "kind_of_order_is_decided_in_this_method": false}, "notes_on_the_results": {"notes": ["By Löwdin's projections in the DFT code, Au's d orbitals hold 9.58 electrons, and dxy + dx²−y² − (dxz + dyz)/2 − dz² is −0.04, with z along the axis of Vzz. These counts move charge from anions to cations, so they compare only between sites with like neighbours, and to about 0.03 electron. A positive imbalance makes Vzz more positive, but uneven p orbitals, which aren't counted, often outweigh it.", "The gradient at Au is less sure than the known error says. Those of linear gold(I) were 11 to 38% too small, and those of square-planar gold(III) up to 1.9 mm/s off, most of all where the measured one is near zero.", "At Zr1, Zr2, Zn1 and Zn2, a coarser mesh of k-points may change the gradient by up to a quarter, or by 0.04 × 10²¹ V/m² where it is small.", "The gradients are those of the magnetic state, whose order, uneven filling of the orbitals or slight distortion can give a site a gradient or an asymmetry that the structure's symmetry forbids. Where it makes a site's atoms differ, the largest is given. Vzz runs from +6.06 to +6.26 at Zn2. An NQR line leaves out the hyperfine field of that order, which would split it.", "The remaining notes are on the crystal's structure and ground state.", "DFT often gives a metal weak moments that the real one lacks, so this one's may not be real.", "In its magnetic order, a distortion shifts atoms by up to 0.02 Å, which is averaged out in the structure that is given."]}, "run_times": {"this_property": ["r²SCAN single point with electric field gradients (24 atoms, 480 k-points, spin-polarised): 4.8 min on 60 vCPUs (Intel Xeon).", "r²SCAN single point with electric field gradients on a coarser k-mesh as a check (24 atoms, 216 k-points, spin-polarised): 3.4 min on 16 vCPUs (Intel Xeon).", "r²SCAN single point (24 atoms, 240 k-points, spin-polarised): 6.0 min on 16 vCPUs (AMD EPYC).", "Together these used 7.3 vCPU-hours."]}}